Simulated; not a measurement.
{"formula": "SrSbS2F", "space_group": "P-1", "property": "point defect", "of": {"defect": "Cl on S's site", "site": ["S", "2i", 0.2186, 0.9615, 0.1909]}, "method": {"name": "r²SCAN+rVV10 supercell at one k-point, searched from several starting structures in PBEsol, relaxed in VASP, given its energies by single points in our DFT code, corrected for its size, and set against HSE06's band edges", "program": "VASP 6.6.1 for the supercells' structures, with our DFT code for their energies, our DFT code for the band edges and the permittivity, and pydefect 0.10.1 for the correction", "known_error": "Twenty donors' levels were 0.15 eV from measured ones on average, but the seven deeper than 0.1 eV were 0.4 off and the worst 1.4; formation energies were 0.5 eV off for Schottky and Frenkel pairs, nearly all in halides, and a like calculation of neutral oxygen vacancies was 0.8 eV off. All those tests but the oxygen vacancies' had VASP's energies for the supercells, and not our DFT code's. The cells weren't relaxed again in our DFT code, which would usually change the energies only slightly."}, "notes": ["Charges from +1 to −1 were calculated, in a supercell of 80 atoms whose images lie 11.7 Å apart. There, at one mean-value k-point, away from Γ, VASP relaxed twelve defect structures with PBEsol, and then, with r²SCAN+rVV10, the best at each charge that the defect held. A relaxation stops, often at its first step in the second functional, once it is predicted to gain under 4 meV more in the first or 8 meV in the second, and that gain is counted. One that runs out of steps may have up to 50 meV left. The size correction (after Kumagai and Oba) uses a static permittivity of 10.0 to 14.3 by axis. Of three sites it is on the one that is lowest at a charge of +1, by 0.27 and 0.81 eV in PBEsol. Its other charges were started only there, and on another site its levels may differ. Of the four sites that S has, only three were calculated.", "The remaining notes are on the crystal's structure and ground state.", "The gap in r²SCAN+rVV10 is typically 20 to 30% too narrow, by our tests."], "caution": "Some of these results are doubtful; see the notes after them.", "structure": {"cell": {"a": 5.785, "b": 5.857, "c": 13.34, "alpha": 85.58, "beta": 86.12, "gamma": 89.84}, "sites": [["Sr", "2i", 0.2318, 0.4792, 0.106], ["Sr", "2i", 0.2682, 0.0162, 0.8939], ["Sb", "2i", 0.2295, 0.9635, 0.3688], ["Sb", "2i", 0.2735, 0.5975, 0.6318], ["S", "2i", 0.1599, 0.3813, 0.3772], ["S", "2i", 0.2186, 0.9615, 0.1909], ["S", "2i", 0.2809, 0.5278, 0.8093], ["S", "2i", 0.335, 0.0203, 0.6291], ["F", "2i", 0.0001, 0.2489, 0.9993], ["F", "2i", 0.5, 0.2516, 0.9992]], "relaxed_in": "r²SCAN+rVV10", "starting_structure": "a calculated one from the Open Quantum Materials Database"}, "values": {"host_band_gap_eV": 2.06, "stable_charges": [1, -1], "further_charges_may_be_stable": true, "transition_levels": [{"charges": "+1/-1", "above_valence_band_eV": 1.95, "below_conduction_band_eV": 0.11}], "formation_energy_with_fermi_level_at_valence_band_top_eV": {"+1": -0.95, "-1": 2.96}, "formation_energy_with_fermi_level_in_mid_gap_eV": 0.08, "growth_for_these_energies": {"favours_the_defect": "most", "chemical_potentials_from_elements_at_0_K_eV": {"Cl": -2.11, "S": -0.53}, "in_equilibrium_with": ["elemental Sb", "solid Sb₂S₃ from the Materials Project", "solid SrClF from the Materials Project"]}}, "ground_state": {"method": "r²SCAN+rVV10", "program": "our DFT code", "energy_above_hull_meV_per_atom": 0, "magnetic_order": "none"}, "notes_on_the_results": {"notes": ["Aligned by the mean electrostatic potential, HSE06's valence-band top lies 0.31 eV below r²SCAN+rVV10's, and its conduction-band bottom 0.16 eV above r²SCAN+rVV10's, whose gap is 1.59 eV with the supercell's settings. These values leave out spin–orbit coupling, which hardly changes the ground state's gap. Unless it is said below, a deep level stays put while those edges move, so its depth changes by that edge's shift.", "The formation energies and levels are from single points in our DFT code with r²SCAN+rVV10, at the same k-point, on the structures that VASP relaxed: the perfect cell's and the defect's at charges of +1 and −1. The elements' energies are our DFT code's too, as the chemical potentials are. The structures, the spins and the orbitals that decide which states count are VASP's. So are r²SCAN's own gap and band edges above.", "The level (+1/−1) takes more than one electron at once, but there the charge 0 lies 0.07 eV higher by a hydrogen-like estimate, so near that a negative U isn't shown.", "At a charge of +1, it has 1 Sb at 2.82 Å, 4 Sr at 3.13 to 3.22 Å and 4 F at 3.25 to 3.33 Å, where S had 1 Sb at 2.38 Å, 4 Sr at 3.10 to 3.15 Å and 4 F at 3.24 to 3.30 Å. At a charge of −1, it has 1 Sb at 2.93 Å, 5 Sr at 3.11 to 3.92 Å and 4 F at 3.28 Å, where S had 1 Sb at 2.38 Å, 5 Sr at 3.10 to 3.94 Å and 4 F at 3.24 to 3.30 Å, and one Sb atom has moved 0.8 Å away from the defect's site.", "Cl₂ and F₂ are taken as no richer than at 1000 K and 1 bar, and all else is at 0 K. With the Fermi level less than 0.95 eV above the valence-band top its energy is below zero, so it would form until it had pushed the Fermi level back. The supercell's shape and volume were held, and the strain around this Cl reaches its images, so the formation energies may be too high or too low.", "The level (+1/−1) lies so near the conduction-band bottom that the charge −1 may not be stable. Only the nearest neighbours are listed, so longer bonds may be left out."]}, "run_times": {"this_property": ["Our DFT code, r²SCAN single point (20 atoms, 24 k-points): 19 s on 4 vCPUs (AMD EPYC).", "Our DFT code, r²SCAN single point (20 atoms, 100 k-points): 16 s on 16 vCPUs (AMD EPYC).", "Our DFT code, r²SCAN single point with band energies, 3 runs (20 atoms, 24 k-points): from 8 s (bands at 15 k-points) to 13 s (bands at 70 k-points) on 16 vCPUs (AMD EPYC), summing to 33 s.", "Our DFT code, HSE06 single point with band energies (20 atoms, 24 k-points, bands at 3 k-points): 2.0 min on 32 vCPUs (Intel Xeon).", "Our DFT code, r²SCAN single point with band energies (20 atoms, 50 k-points, bands at 4 k-points): 13 s on 16 vCPUs (Intel Xeon).", "Our DFT code, r²SCAN DFPT Γ-point phonons, permittivity and Born charges with their ground state (20 atoms, 36 k-points, further k-points of its own for the field's response): 4.0 min on 16 vCPUs (Intel Xeon).", "pydefect, finite-size charge corrections, 11 runs: 1 to 3 s each on 4 vCPUs, summing to 24 s.", "Our DFT code, r²SCAN+rVV10 single point, 3 runs (80 atoms, 1 k-point): from 47 s to 63 s (both of those: charged cell) on 4 vCPUs (Intel Xeon), summing to 2.7 min.", "Our DFT code, r²SCAN+rVV10 single point with band energies (20 atoms, 50 k-points, bands at 4 k-points): 39 s on 4 vCPUs (Intel Xeon).", "Its runs, timed or not, include those on the perfect crystal, and any on an element, but not those behind its hull of competing phases."]}}